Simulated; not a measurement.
{"formula": "AgCu2TeSe4", "space_group": "I-42m", "property": "plasma frequency and Fermi velocity", "method": {"name": "r²SCAN+rVV10", "program": "The DFT code and BoltzTraP2 26.3.1", "known_error": "In our tests on 28 metals, its plasma frequencies missed the measured ones by 13% in the median and were mostly too high, most of all in the magnets Fe and FeSn, at 1.7 and 2.6 times the measured."}, "notes": ["BoltzTraP2 interpolated the bands from 1724 irreducible k-points. The sums over the Fermi surface are at 300 K, without spin–orbit coupling. The plasma frequency is Drude's, unscreened. All electrons are taken to have one mean free path λ, which isn't calculated. Correlations that make electrons heavier are left out."], "values": {"plasma_frequency_eV": 2.01, "rms_fermi_velocity_1e5_m_per_s": 2.33, "resistivity_times_mean_free_path_1e-16_ohm_m2": 32.8, "lowest_plasma_frequency_eV": 1.95, "highest_plasma_frequency_eV": 2.13, "resistivity_times_mean_free_path_along_best_axis_1e-16_ohm_m2": 32.7, "resistivity_times_mean_free_path_along_worst_axis_1e-16_ohm_m2": 33.1}, "structure": {"cell": {"a": 5.782, "c": 11.637}, "sites": [["Ag", "2a", 0, 0, 0], ["Cu", "4d", 0, 0.5, 0.25], ["Te", "2b", 0, 0, 0.5], ["Se", "8i", 0.2443, 0.2443, 0.146]], "relaxed_in": "r²SCAN+rVV10", "starting_structure": "a calculated one from the Alexandria database"}, "ground_state": {"method": "r²SCAN+rVV10", "program": "dft", "energy_above_hull_meV_per_atom": 92, "magnetic_order": "none"}, "notes_on_the_results": {"notes": ["The plasma frequency is 1.95 eV in the ab plane and 2.13 along c, with a root mean square of 2.01. On their own k-mesh, these sums have 0.69 states per eV and atom at the Fermi level.", "The resistivity times λ is 32.7 × 10⁻¹⁶ Ω m² in the ab plane and 33.1 along c, with a harmonic mean of 32.8."]}, "run_times": {"this_property": ["r²SCAN+rVV10 single point with band energies (8 atoms, 245 k-points, bands at 46 k-points): 27 s on 4 vCPUs (AMD EPYC).", "r²SCAN+rVV10 single point with band energies, 9 runs (8 atoms, 245 k-points): from 14 s (bands at 105 k-points) to 46 s (bands at 657 k-points) on 16 vCPUs (AMD EPYC), summing to 4.2 min.", "BoltzTraP2, band interpolation and Boltzmann transport, 5 runs (8 atoms, 3 bands): from 3 s (46 irreducible k-points) to 20 s (1,724 irreducible k-points) on 4 vCPUs (AMD EPYC), summing to 36 s.", "Together these used 72 vCPU-minutes."]}}